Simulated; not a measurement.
{"material": "amorphous Hf₅₀Y₃₉Si₁₁ oxynitride with 13% N", "nominal_atomic_percent": {"Hf": 18.55, "N": 8.18, "O": 54.72, "Si": 4.08, "Y": 14.47}, "how_its_cells_were_made": "The learned potential PET-MAD-S 1.6 cooled 6 melts of about 97 atoms (starting temperature 4300 to 4500 K) at 94 to 99 K/ps, with its pressure corrected to DFT's, to 45% of their starting temperature, and then to 300 K in a few ps. VASP, in r²SCAN+rVV10 without spin, then relaxed each glass's atoms and volume at 0 K. Springs kept the hot anions from pairing. So fast a quench leaves more disorder than a real glass has, and the composition may really crystallise or unmix.", "cell": "Number 3 of 6. One cell's values scatter about the glass's.", "atoms_in_the_cell": {"Hf": 18, "N": 8, "O": 53, "Si": 4, "Y": 14}, "structure": {"method": "A learned potential's quench, last relaxed in r²SCAN+rVV10 by our DFT code.", "cubic_cell_side_angstrom": 10.859, "positions_angstrom": {"Hf": [[3.3, 4.89, 3.34], [8.44, 5.2, 5.33], [2.44, 8.02, 4.15], [3.93, 0.05, 3.51], [6.52, 2.76, 6.01], [8.91, 8.0, 7.37], [7.04, 5.39, 8.27], [0.74, 5.64, 1.5], [4.51, 7.77, 9.72], [3.39, 2.29, 6.02], [10.1, 0.05, 10.32], [8.11, 8.33, 10.41], [8.51, 5.71, 2.21], [2.01, 0.66, 8.76], [10.32, 5.65, 9.37], [1.67, 2.3, 1.17], [5.4, 4.5, 0.3], [5.96, 7.11, 4.98]], "N": [[1.51, 3.9, 2.57], [10.72, 6.96, 7.77], [7.38, 6.77, 6.52], [7.24, 1.06, 7.1], [6.63, 3.93, 9.63], [4.78, 1.61, 4.65], [7.92, 3.94, 6.89], [8.42, 6.6, 9.24]], "O": [[9.69, 3.81, 9.2], [4.36, 3.85, 2.06], [7.59, 1.67, 4.4], [2.26, 2.72, 8.34], [4.05, 7.52, 5.65], [8.51, 10.38, 3.37], [0.66, 8.93, 4.1], [10.59, 4.71, 6.06], [8.51, 1.29, 9.87], [9.17, 9.53, 5.94], [9.28, 4.38, 3.65], [6.12, 8.86, 4.14], [7.69, 9.4, 8.54], [10.84, 0.95, 8.53], [1.22, 10.29, 10.38], [7.72, 6.65, 3.86], [2.92, 1.46, 10.53], [3.79, 4.15, 9.88], [3.01, 4.22, 5.21], [5.23, 6.27, 8.38], [3.05, 8.0, 0.12], [6.07, 8.86, 10.69], [5.27, 10.63, 2.01], [3.5, 8.96, 2.7], [5.92, 0.34, 9.33], [9.75, 4.91, 0.75], [4.83, 6.35, 3.42], [0.63, 6.67, 10.65], [3.6, 9.84, 9.28], [1.71, 5.21, 8.47], [9.93, 8.97, 9.44], [3.09, 7.6, 8.19], [7.79, 7.45, 1.38], [1.5, 1.76, 5.57], [2.84, 9.98, 5.01], [10.81, 1.53, 0.77], [1.35, 3.94, 10.73], [2.18, 6.5, 2.77], [2.56, 0.84, 2.34], [10.2, 1.41, 3.99], [8.14, 1.76, 1.95], [3.65, 0.87, 7.45], [8.69, 9.98, 0.6], [5.82, 2.27, 0.57], [5.83, 9.72, 6.93], [10.3, 6.76, 2.5], [9.8, 6.96, 5.42], [6.58, 4.25, 4.59], [4.88, 3.36, 7.07], [1.64, 6.62, 5.64], [7.07, 4.45, 1.57], [5.17, 6.46, 0.36], [1.49, 9.93, 7.45]], "Si": [[8.76, 1.12, 3.33], [6.67, 10.6, 8.04], [0.19, 6.28, 6.26], [2.24, 3.98, 9.37]], "Y": [[6.16, 2.75, 2.83], [7.2, 10.46, 5.25], [3.67, 9.44, 7.02], [0.57, 10.6, 5.55], [0.35, 3.34, 4.41], [4.89, 2.25, 9.14], [3.16, 10.15, 0.59], [8.42, 3.2, 0.11], [3.4, 5.79, 7.07], [1.29, 8.31, 9.26], [9.11, 2.2, 7.94], [5.53, 8.02, 1.97], [9.44, 8.37, 3.71], [6.79, 0.3, 0.49]]}}, "density": {"method": "The volume that VASP's r²SCAN+rVV10 gave after the learned potential's quench.", "known_error": "It was 4% from the measured density (root mean square) in 45 oxide glasses and dense films.", "g_per_cm3": 7.17}, "thermal_conductivity": {"method": "Calculated by the harmonic theory of Allen and Feldman, in r²SCAN+rVV10 without spin, by our plane-wave PAW DFT code. That relaxed the cell's atoms again at its volume, to 0.003 eV/Å, and found its force constants by perturbation theory, at 500 eV and Γ. They were interpolated to 4×4×4 wavevectors, with the long-ranged forces of the Born charges. A mode's diffusivity sums its couplings to the others by the heat flux, and we gave that sum's delta function a Gaussian's standard deviation of 1.1 meV, which is four spacings of the lower half of the modes. The modes have Bose–Einstein statistics, and the structure is frozen at every temperature. Anharmonicity, the long free paths of sound waves, any electrons' heat and a film's interfaces are left out.", "known_error": "It usually reads low, and it failed its check on films. For about 55 bulk oxide glasses at room temperature, it gave a median 0.8 of the measured value, and 0.65 to 1.1 for eight in ten. About a quarter of those were measured as diffusivities, which we multiplied by our own heat capacities. For 19 oxide and nitride films the median was 0.8 too, but that range was 0.5 to 1.6, and it predicted the changes between one laboratory's films no better than assuming none. In–Zn and In–Ga–Zn oxides read 0.45 to 0.75, and no oxide of Hf or Zr could be checked. Other temperatures are nearly unchecked, and the cold values can be much lower still, as Si₃N₄'s was at 100 K.", "at_300_k_w_per_m_k": 0.775, "along_x_y_and_z_at_300_k_w_per_m_k": [0.788, 0.779, 0.759], "by_temperature_w_per_m_k": {"100 K": 0.401, "150 K": 0.546, "200 K": 0.65, "250 K": 0.724, "300 K": 0.775, "400 K": 0.839, "500 K": 0.874, "600 K": 0.894}}, "dielectric_response": {"method": "Perturbation theory in r²SCAN+rVV10 by our DFT code, on a shifted 2×2×2 mesh, with the ions' part from the harmonic modes at Γ. One soft mode can dominate that part in a cell.", "known_error": "These weren't themselves checked against measurements. In 356 oxide cells both constants were a median 2% above those of a method in VASP, whose static constant erred by about 25% against measured oxides. That one was 1.6 to 1.8 times too high for five of nine films with much La or Zr, and only 0.4 to 0.6 of the four highest measured constants, those of Nb₂O₅, SrTa₂O₆, LaLuO₃ and a bismuth borate.", "electronic_dielectric_constant": 4.3, "static_dielectric_constant": 18.6, "mean_born_charges_e": {"Hf": 4.7, "N": -3.0, "O": -2.42, "Si": 3.44, "Y": 3.84}}, "run_times": ["r²SCAN+rVV10 relaxation, perturbation theory with a field and Allen–Feldman sums in our DFT code (97 atoms): 681 s on 16 vCPUs (AMD EPYC)."]}